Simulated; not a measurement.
{"series": "Ions by the loss of Cl from BClₙ, in the gas", "what_changes": "the number of Cl ligands, n", "about": "These values are gathered from the members' own records, and the series may have further members that aren't given here. A pair of members is compared in the methods that have both. The methods disagree on it if two put it in opposite orders, each by more than any stated margin, and it's otherwise too close to tell if one is within that margin. Signs are counted likewise. A percentage is null where the mean size is within the margin. Agreement between methods doesn't show that they're right.", "quantities": [{"quantity": "the threshold at 0 K of dissociative attachment, with the electron on what is lost, in eV", "methods_and_checks": ["A threshold is the least energy that an electron has to bring for the parts at rest, with no barrier or resonance calculated, and a negative one means that the step gives out energy. Single points in PySCF, in a triple-zeta basis with diffuse functions (quadruple zeta for CCSD(T)), on ωB97X-D3(BJ) structures, with a shared spin–orbit shift and, unless the value is vertical, zero-point energy. A member may never have been made. Each ion has the lowest form that any start reached. Other isomers weren't searched for, and may lie lower. Thresholds of attachment aren't checked against measurements."], "members": [{"member": "e⁻ + BCl → B + Cl⁻", "ωB97M-V": 1.75, "PBE0-D3(BJ)": 1.73, "r²SCAN-D4": 1.68, "B2GP-PLYP-D3(BJ)": 1.62, "CCSD(T)": 1.68}, {"member": "e⁻ + BCl2 → BCl + Cl⁻", "ωB97M-V": -0.21, "PBE0-D3(BJ)": 0.25, "r²SCAN-D4": 0.33, "B2GP-PLYP-D3(BJ)": 0.01, "CCSD(T)": -0.23}, {"member": "e⁻ + BCl3 → BCl2 + Cl⁻", "ωB97M-V": 1.58, "PBE0-D3(BJ)": 1.49, "r²SCAN-D4": 1.37, "B2GP-PLYP-D3(BJ)": 1.5, "CCSD(T)": 1.52}], "agreement": {"margin": 0.05, "all methods": {"on_each_member's_sign": {"agree": 2, "disagree": 1}, "on_each_pair's_order": {"agree": 3, "disagree": 0}}, "PBE0-D3(BJ) against ωB97M-V": {"on_each_member's_sign": {"agree": 2, "disagree": 1}, "on_each_pair's_order": {"agree": 3, "disagree": 0}, "mean_difference": 0.117, "mean_absolute_difference_as_percent_of_the_mean_size": 16.1, "mean_absolute_difference_in_changes_between_members_as_percent_of_their_mean_size": 28.1}, "r²SCAN-D4 against ωB97M-V": {"on_each_member's_sign": {"agree": 2, "disagree": 1}, "on_each_pair's_order": {"agree": 3, "disagree": 0}, "mean_difference": 0.0867, "mean_absolute_difference_as_percent_of_the_mean_size": 23.2, "mean_absolute_difference_in_changes_between_members_as_percent_of_their_mean_size": 38.3}, "B2GP-PLYP-D3(BJ) against ωB97M-V": {"on_each_member's_sign": {"agree": 2, "disagree": 0, "too_close_to_tell": 1}, "on_each_pair's_order": {"agree": 3, "disagree": 0}, "mean_difference": 0.00333, "mean_absolute_difference_as_percent_of_the_mean_size": 12.1, "mean_absolute_difference_in_changes_between_members_as_percent_of_their_mean_size": 17.9}, "CCSD(T) against ωB97M-V": {"on_each_member's_sign": {"agree": 3, "disagree": 0}, "on_each_pair's_order": {"agree": 3, "disagree": 0}, "mean_difference": -0.05, "mean_absolute_difference_as_percent_of_the_mean_size": 4.2, "mean_absolute_difference_in_changes_between_members_as_percent_of_their_mean_size": 2.6}}}, {"quantity": "the threshold at 0 K of dissociative ionisation, in eV", "methods_and_checks": ["A threshold is the least energy that an electron has to bring for the parts at rest, with no barrier or resonance calculated, and a negative one means that the step gives out energy. Single points in PySCF, in a triple-zeta basis with diffuse functions (quadruple zeta for CCSD(T)), on ωB97X-D3(BJ) structures, with a shared spin–orbit shift and, unless the value is vertical, zero-point energy. A member may never have been made. Each ion has the lowest form that any start reached. Other isomers weren't searched for, and may lie lower. The check that follows covers only the members that are marked as within it. On 16 measured thresholds of dissociative ionisation (of halomethanes, three hydrides and three carbonyls), ωB97M-V is off by a mean of 0.25 eV (2.1%), which passes the limit of 3% that was set beforehand, as do its trends."], "members": [{"member": "e⁻ + BCl → B⁺ + Cl + 2 e⁻", "ωB97M-V": 13.59, "PBE0-D3(BJ)": 13.89, "r²SCAN-D4": 14.02, "B2GP-PLYP-D3(BJ)": 13.59, "CCSD(T)": 13.44}, {"member": "e⁻ + BCl2 → BCl⁺ + Cl + 2 e⁻", "ωB97M-V": 13.32, "PBE0-D3(BJ)": 13.48, "r²SCAN-D4": 13.45, "B2GP-PLYP-D3(BJ)": 13.26, "CCSD(T)": 13.28}, {"member": "e⁻ + BCl3 → BCl2⁺ + Cl + 2 e⁻", "ωB97M-V": 12.37, "PBE0-D3(BJ)": 12.46, "r²SCAN-D4": 12.42, "B2GP-PLYP-D3(BJ)": 12.31, "CCSD(T)": 12.39}], "agreement": {"margin": 0.05, "all methods": {"on_each_member's_sign": {"agree": 3, "disagree": 0}, "on_each_pair's_order": {"agree": 3, "disagree": 0}}, "PBE0-D3(BJ) against ωB97M-V": {"on_each_member's_sign": {"agree": 3, "disagree": 0}, "on_each_pair's_order": {"agree": 3, "disagree": 0}, "mean_difference": 0.183, "mean_absolute_difference_as_percent_of_the_mean_size": 1.4, "mean_absolute_difference_in_changes_between_members_as_percent_of_their_mean_size": 17.2}, "r²SCAN-D4 against ωB97M-V": {"on_each_member's_sign": {"agree": 3, "disagree": 0}, "on_each_pair's_order": {"agree": 3, "disagree": 0}, "mean_difference": 0.203, "mean_absolute_difference_as_percent_of_the_mean_size": 1.6, "mean_absolute_difference_in_changes_between_members_as_percent_of_their_mean_size": 31.1}, "B2GP-PLYP-D3(BJ) against ωB97M-V": {"on_each_member's_sign": {"agree": 3, "disagree": 0}, "on_each_pair's_order": {"agree": 3, "disagree": 0}, "mean_difference": -0.04, "mean_absolute_difference_as_percent_of_the_mean_size": 0.3, "mean_absolute_difference_in_changes_between_members_as_percent_of_their_mean_size": 4.9}, "CCSD(T) against ωB97M-V": {"on_each_member's_sign": {"agree": 3, "disagree": 0}, "on_each_pair's_order": {"agree": 3, "disagree": 0}, "mean_difference": -0.0567, "mean_absolute_difference_as_percent_of_the_mean_size": 0.5, "mean_absolute_difference_in_changes_between_members_as_percent_of_their_mean_size": 13.9}}}, {"quantity": "the threshold at 0 K of dissociative attachment, with the electron on what remains, in eV", "methods_and_checks": ["A threshold is the least energy that an electron has to bring for the parts at rest, with no barrier or resonance calculated, and a negative one means that the step gives out energy. Single points in PySCF, in a triple-zeta basis with diffuse functions (quadruple zeta for CCSD(T)), on ωB97X-D3(BJ) structures, with a shared spin–orbit shift and, unless the value is vertical, zero-point energy. A member may never have been made. Each ion has the lowest form that any start reached. Other isomers weren't searched for, and may lie lower. Thresholds of attachment aren't checked against measurements."], "members": [{"member": "e⁻ + BCl → B⁻ + Cl", "ωB97M-V": 5.02, "PBE0-D3(BJ)": 4.78, "r²SCAN-D4": 4.68, "B2GP-PLYP-D3(BJ)": 4.91, "CCSD(T)": 4.95}, {"member": "e⁻ + BCl2 → BCl⁻ + Cl", "ωB97M-V": 3.51, "PBE0-D3(BJ)": 3.65, "r²SCAN-D4": 3.7, "B2GP-PLYP-D3(BJ)": 3.59, "CCSD(T)": 3.42}, {"member": "e⁻ + BCl3 → BCl2⁻ + Cl", "ωB97M-V": 3.74, "PBE0-D3(BJ)": 3.85, "r²SCAN-D4": 3.85, "B2GP-PLYP-D3(BJ)": 3.78, "CCSD(T)": 3.61}], "agreement": {"margin": 0.05, "all methods": {"on_each_member's_sign": {"agree": 3, "disagree": 0}, "on_each_pair's_order": {"agree": 3, "disagree": 0}}, "PBE0-D3(BJ) against ωB97M-V": {"on_each_member's_sign": {"agree": 3, "disagree": 0}, "on_each_pair's_order": {"agree": 3, "disagree": 0}, "mean_difference": 0.00333, "mean_absolute_difference_as_percent_of_the_mean_size": 4.0, "mean_absolute_difference_in_changes_between_members_as_percent_of_their_mean_size": 25.2}, "r²SCAN-D4 against ωB97M-V": {"on_each_member's_sign": {"agree": 3, "disagree": 0}, "on_each_pair's_order": {"agree": 3, "disagree": 0}, "mean_difference": -0.0133, "mean_absolute_difference_as_percent_of_the_mean_size": 5.2, "mean_absolute_difference_in_changes_between_members_as_percent_of_their_mean_size": 35.1}, "B2GP-PLYP-D3(BJ) against ωB97M-V": {"on_each_member's_sign": {"agree": 3, "disagree": 0}, "on_each_pair's_order": {"agree": 3, "disagree": 0}, "mean_difference": 0.00333, "mean_absolute_difference_as_percent_of_the_mean_size": 1.9, "mean_absolute_difference_in_changes_between_members_as_percent_of_their_mean_size": 12.6}, "CCSD(T) against ωB97M-V": {"on_each_member's_sign": {"agree": 3, "disagree": 0}, "on_each_pair's_order": {"agree": 3, "disagree": 0}, "mean_difference": -0.0967, "mean_absolute_difference_as_percent_of_the_mean_size": 2.4, "mean_absolute_difference_in_changes_between_members_as_percent_of_their_mean_size": 4.0}}}]}